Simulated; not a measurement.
{"formula": "Sr2DyNbO6", "space_group": "P2_1/c", "property": "point defect", "of": {"defect": "Mg on Dy's site"}, "method": {"name": "r²SCAN supercell at one k-point, searched from several starting structures in PBEsol, corrected for its size, and set against HSE06's band edges", "program": "VASP 6.6.1, with our DFT code for the band edges and the permittivity, and pydefect 0.10.1 for the correction", "known_error": "Twenty-four acceptors' levels were 0.26 eV from measured ones on average, and mostly too deep, and localised holes were up to 0.8 eV too deep; formation energies were 0.5 eV off for Schottky and Frenkel pairs, nearly all in halides, and a like calculation of neutral oxygen vacancies was 0.8 eV off."}, "notes": ["Charges from +3 to −1 were calculated, in a supercell of 80 atoms whose images lie 11.6 Å apart. There, at one mean-value k-point, away from Γ, VASP relaxed 15 defect structures with PBEsol, and then, with r²SCAN, the best at each charge that the defect held. A relaxation stops, often at its first step in the second functional, once it is predicted to gain under 4 meV more in the first or 8 meV in the second, and that gain is counted. One that runs out of steps may have up to 50 meV left. The size correction (after Kumagai and Oba) uses a static permittivity of 29 to 35 by axis.", "Aligned by the mean electrostatic potential, HSE06's valence-band top lies 0.75 eV below r²SCAN's, and its conduction-band bottom 0.32 eV above r²SCAN's, whose gap is 3.80 eV with the supercell's settings. The 4f electrons of Dy are held in the core, so any band edge, level or trapping that they would bring is left out. Unless it is said below, a deep level stays put while those edges move, so its depth changes by that edge's shift.", "The remaining notes are on the crystal's structure and ground state.", "Dy is calculated as trivalent, with its 4f electrons held in the core, so their moment and levels are left out. Its PAW file is pslibrary's, regenerated with an added f projector that was set by agreement with VASP.", "The gap in r²SCAN is usually too narrow, but the 4f levels that are left out, above all Pr's and Tb's, can really lie inside a wide gap, and make the real one narrower still."], "caution": "Some of these results are doubtful; see the notes after them.", "structure": {"cell": {"a": 5.806, "b": 5.887, "c": 10.067, "beta": 125.01}, "sites": [["Sr", "4e", 0.2583, 0.0375, 0.7496], ["Dy", "2a", 0, 0, 0], ["Nb", "2d", 0.5, 0, 0.5], ["O", "4e", 0.1837, 0.0243, 0.2654], ["O", "4e", 0.2676, 0.6968, 0.0416], ["O", "4e", 0.351, 0.2253, 0.0453]], "relaxed_in": "r²SCAN", "starting_structure": "a calculated one from the Open Quantum Materials Database"}, "values": {"host_band_gap_eV": 4.87, "stable_charges": [2, 1, 0, -1], "transition_levels": [{"charges": "+2/+1", "above_valence_band_eV": 0.99, "below_conduction_band_eV": 3.88}, {"charges": "+1/0", "above_valence_band_eV": 1.0, "below_conduction_band_eV": 3.88}, {"charges": "0/-1", "above_valence_band_eV": 1.08, "below_conduction_band_eV": 3.79, "kind": "hole localised at the defect"}], "formation_energy_with_fermi_level_at_valence_band_top_eV": {"+2": -0.65, "+1": 0.34, "0": 1.34, "-1": 2.42}, "formation_energy_with_fermi_level_in_mid_gap_eV": -0.02, "growth_for_these_energies": {"favours_the_defect": "most", "chemical_potentials_from_elements_at_0_K_eV": {"Mg": -4.85, "Dy": -8.18}, "in_equilibrium_with": ["O₂ gas at 1000 K and 1 bar", "solid MgO from the Materials Project", "solid SrO from the Materials Project", "solid Sr₃MgNb₂O₉ from our own calculations"]}, "unpaired_electrons_outside_4f_shells": {"+2": 1, "+1": 0, "0": 1, "-1": 0}, "capture_of_a_carrier": {"charge_before": 0, "captures": "electron", "zero_phonon_line_eV": 3.79, "relaxation_energy_eV": 1.35, "mean_phonon_energy_meV": 50, "huang_rhys_factor": 27.3, "classical_barrier_to_nonradiative_capture_eV": 1.1, "emission_peak_if_radiative_eV": 2.44, "emission_width_at_300_K_eV": 0.71}}, "ground_state": {"method": "r²SCAN", "program": "our DFT code", "energy_above_hull_meV_per_atom": 0, "magnetic_order_without_4f_moments": "none"}, "notes_on_the_results": {"notes": ["At the level (0/−1) the hole is localised on a single O (one with 1 Mg, 1 Nb and 4 Sr neighbours). Its energy is taken from the orbital that it empties, in the distorted cell with that orbital filled, since r²SCAN would spread it out, and moves with the valence-band top from r²SCAN to HSE06.", "At a charge of −1, it has 6 O at 2.17 Å, where Dy had 6 O at 2.24 Å. At a charge of +1, it has 6 O at 1.98 to 2.24 Å, where Dy had 6 O at 2.24 Å, and lies 0.3 Å off the site, and one O atom has moved 1.2 Å off its site, and two O have formed a bond of 1.53 Å. At a charge of +2, with one unpaired electron and 63% of the atoms' spin on two O, it has 6 O at 1.94 to 2.22 Å, where Dy had 6 O at 2.24 Å, and lies 0.4 Å off the site, and one O atom has moved 1.3 Å off its site, and two O have formed a bond of 1.41 Å. At a charge of 0 the defect has the localised hole. 74% of its orbital is on one O, with 10% on another O nearby. The first O's bond to Nb, of 1.99 Å, lengthens by 0.27 Å, its bond to Mg, of 2.16 Å, shortens by 0.01 Å, and its 4 bonds to Sr, of 2.51 to 3.22 Å, change by between −0.02 and +0.09 Å.", "At a charge of 0 the defect can capture an electron from the conduction-band bottom, which frees 3.79 eV. The atoms then move, by 3.3 amu^½ Å in mass-weighted distance, and give 1.35 eV to phonons, so the emission peaks at 2.44 eV. Of that relaxation, 0.37 eV is the correction for the cell's size, mostly for the ions' polarisation beyond it. The motion and its forces are only those within the cell. By the forces that set off that motion, the phonons' mean energy is 50 meV, and so the Huang–Rhys factor is 27. That makes the band 0.61 eV wide at half its height in the cold, and 0.71 eV at 300 K. The two states' parabolas cross 1.1 eV up, which is the classical barrier to capture without light. Any error in HSE06's gap passes into these energies. Stiff modes rule the phonons' mean energy, so the Huang–Rhys factor is a lower bound. The electron is taken from its band's edge, though by this method it first traps itself in this crystal, by 0.33 eV, which would lower the zero-phonon line by as much. In our tests in GaN, this method's emission peaks were 0.15 to 0.9 eV too low.", "By this method a hole also traps itself in the perfect crystal, by 0.72 eV, so no more than the rest of its depth binds it to the defect.", "O₂ is taken as no richer than at 1000 K and 1 bar, and all else is at 0 K. With the Fermi level less than 0.33 eV above the valence-band top, or less than 2.46 eV below the conduction-band bottom, its energy is below zero, so it would form until it had pushed the Fermi level back.", "The charges +1 and 0 are stable by 0.04 eV at most, which is within this method's error, so they may not all be stable. This Mg has no valence electron left to give once the defect's charge is −1, so at +1 the further holes are on the host's atoms. Only the nearest neighbours are listed, so longer bonds may be left out. In such a compound of Nb, HSE06's gap may be too wide as well as too narrow, and the levels' depths err with it. The edges' error also passes into the formation energies of charged states, and of those with a shallow or localised carrier."]}, "run_times": {"this_property": ["Our DFT code, r²SCAN single point (20 atoms, 36 k-points): 15 s on 4 vCPUs (AMD EPYC).", "Our DFT code, HSE06 single point with band energies (20 atoms, 24 k-points, bands at 5 k-points): 1.9 min on 16 vCPUs (AMD EPYC).", "Our DFT code, r²SCAN single point with band energies (20 atoms, 64 k-points, bands at 4 k-points): 21 s on 4 vCPUs (AMD EPYC).", "Our DFT code, r²SCAN DFPT Γ-point phonons, permittivity and Born charges with their ground state (20 atoms, 36 k-points, 144-point k-mesh for the field's response in a reduced basis): 8.5 min on 16 vCPUs (AMD EPYC).", "pydefect, finite-size charge corrections, 20 runs: 2 to 4 s each on 4 vCPUs, summing to 50 s.", "Its runs, timed or not, include those on the perfect crystal, and any on an element, but not those behind its hull of competing phases."]}}